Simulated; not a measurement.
{"formula": "Ca3Cu2Si4O14", "space_group": "C2/c", "property": "relaxed structure and formation energy", "method": {"name": "r²SCAN", "program": "dft", "known_error": "On oxides and halides in our tests, it missed measured formation enthalpies by 0.07 eV per atom and volumes by 1% on average. Its competing phases and elements may have used any of our builds. Put on one zero, their energies agreed within 0.13 meV per atom in nine of ten, but about one magnetic run in fifty ended in another state."}, "notes": ["A learned potential took the relaxation's first steps, and DFT finished it. No distortion of lower symmetry was looked for, except any that an order of spins or orbitals brings, so the crystal may be unstable against one.", "The hull is built from a list of measured and predicted phases of these elements, in the same method. Most of those were relaxed by a learned potential and then loosely by DFT, which in a few left the potential's cell as it was.", "In our tests the cohesive energies of 22 transition metals missed by 0.4 eV per atom on average, and a compound carries its elements' errors in proportion.", "A label such as Ca1 counts that element's sites, in the structure's order.", "The formation energy is relative to fcc Ca, fcc Cu, diamond Si and O₂ molecules.", "Our list of phases has no other structure of this formula, so none was compared.", "The relaxed crystal is itself among the listed phases, one from the Materials Project.", "r²SCAN can choose the wrong magnetic order, or give one to a crystal that really has none."], "caution": "Some of these results are doubtful; see the notes after them.", "structure": {"cell": {"a": 16.977, "b": 7.462, "c": 10.02, "beta": 121.68}, "sites": [["Ca", "4e", 0, 0.3404, 0.25], ["Ca", "8f", 0.1952, 0.0278, 0.452], ["Cu", "4a", 0, 0, 0], ["Cu", "4e", 0, 0.7876, 0.25], ["Si", "8f", 0.1228, 0.3205, 0.6467], ["Si", "8f", 0.1807, 0.3005, 0.1641], ["O", "8f", 0.0511, 0.3959, 0.6924], ["O", "8f", 0.0588, 0.0392, 0.7099], ["O", "8f", 0.0777, 0.1954, 0.4911], ["O", "8f", 0.1167, 0.1609, 0.0314], ["O", "8f", 0.164, 0.5086, 0.096], ["O", "8f", 0.1831, 0.2981, 0.3263], ["O", "8f", 0.2137, 0.2362, 0.8053]], "relaxed_in": "r²SCAN", "before_relaxation": {"source": "a calculated one from the Materials Project", "space_group": "C2/c", "cell": {"a": 16.95, "b": 7.677, "c": 10.133, "beta": 121.91}, "sites": [["Ca", "4e", 0, 0.3422, 0.25], ["Ca", "8f", 0.1954, 0.0325, 0.4595], ["Cu", "4a", 0, 0, 0], ["Cu", "4e", 0, 0.7821, 0.25], ["Si", "8f", 0.1262, 0.3366, 0.6466], ["Si", "8f", 0.1779, 0.2874, 0.1617], ["O", "8f", 0.0508, 0.4009, 0.6893], ["O", "8f", 0.0606, 0.0448, 0.7114], ["O", "8f", 0.0887, 0.2106, 0.4959], ["O", "8f", 0.1072, 0.1512, 0.0285], ["O", "8f", 0.1655, 0.4903, 0.0952], ["O", "8f", 0.1813, 0.2889, 0.3238], ["O", "8f", 0.2192, 0.2677, 0.8147]]}}, "values": {"formation_energy_eV_per_atom": -2.621, "energy_above_hull_meV_per_atom": 49, "cohesive_energy_eV_per_atom": 5.77, "band_gap_eV": 0.81, "gap_is_direct": false, "least_direct_gap_eV": 0.9, "density_g_per_cm3": 3.59, "volume_Å3_per_atom": 11.74, "magnetic_order": "ferrimagnetic", "kind_of_order_is_decided_in_this_method": true, "net_moment_μB_per_formula_unit": 0.0, "dimensions_of_bonding": 3, "is_polar": false, "nearest_neighbours_Å": {"Si–O": 1.59, "Cu–O": 1.8, "Ca–O": 2.32}, "neighbours": {"Ca1": "6 O (2 at 2.32, 2 at 2.34 and 2 at 2.80 Å) [2 more O at 3.10 Å]", "Ca2": "8 O (7 at 2.33 to 2.68 and 1 at 3.02 Å)", "Cu1": "6 O (2 at 1.82, 2 at 2.00 and 2 at 2.19 Å) [CuO₆ octahedron, uneven bonds, angles 81 to 99°]", "Cu2": "6 O (2 at 1.80, 2 at 1.87 and 2 at 2.48 Å)", "Si1 and Si2": "4 O at 1.59 to 1.67 Å [SiO₄ tetrahedron, angles 99 to 119°]", "O1": "1 Si at 1.61 Å, 1 Cu at 1.87 Å (Si–O–Cu 112°) and 1 Ca at 2.34 Å", "O2": "2 Cu at 1.80 and 1.82 Å (110° apart) and 1 Ca at 2.37 Å", "O3": "1 Si at 1.62 Å, 1 Cu at 2.00 Å (Si–O–Cu 112°) and 2 Ca at 2.32 and 2.55 Å", "O4": "1 Si at 1.59 Å, 2 Cu at 2.19 and 2.48 Å and 1 Ca at 2.35 Å", "O5": "2 Si at 1.66 Å (127° apart) and 1 Ca at 2.68 Å", "O6": "1 Si at 1.60 Å and 3 Ca (1 at 2.33, 1 at 2.46 and 1 at 2.80 Å)", "O7": "2 Si at 1.65 and 1.67 Å (127° apart) and 2 Ca at 2.57 and 3.02 Å"}, "shortest_distances_of_other_pairs_Å": {"Cu–Si": 2.89, "Cu–Cu": 2.96, "Si–Si": 2.97, "Ca–Si": 3.34, "Ca–Cu": 3.34, "Ca–Ca": 3.67}, "lowest_mixture_of_other_formulas": [{"formula": "CaSiO3", "space_group": "P-1", "share_of_atoms": 0.435, "formation_energy_eV_per_atom": -3.277, "structure_is_from": "the Materials Project"}, {"formula": "CaCu2O4", "space_group": "I4_1/a", "share_of_atoms": 0.304, "formation_energy_eV_per_atom": -1.502, "structure_is_from": "the Materials Project"}, {"formula": "SiO2", "space_group": "P3_221", "share_of_atoms": 0.261, "formation_energy_eV_per_atom": -3.021, "structure_is_from": "the Materials Project"}], "energy_above_that_mixture_meV_per_atom": 49}, "notes_on_the_results": {"notes": ["In a separate calculation of its elastic constants at 0 K, a strain lowered the structure's energy, so it came out mechanically unstable. These values are for it undistorted.", "Through its 6 O, Ca1 shares edges with 2 Ca and 1 Cu, and corners with 2 Ca (Ca–O–Ca 118°), 2 Cu and 6 Si. Through its 8 O, Ca2 shares edges with 3 Ca, 2 Cu and 2 Si, and corners with 1 Ca, 1 Cu and 6 Si. Through its 6 O, Cu1 shares edges with 2 Ca and 2 Cu, and corners with 4 Ca and 4 Si. Through its 6 O, Cu2 shares edges with 3 Ca and 2 Cu, and corners with 4 Si. Through its 4 O, Si1 shares corners with 6 Ca, 2 Cu and 2 Si (Si–O–Si 127°). Through its 4 O, Si2 shares edges with 2 Ca, and corners with 3 Ca, 2 Cu and 2 Si (Si–O–Si 127°).", "The band gap runs from the top of the valence bands at a point near k = (0.21, 0, 0.19) in the spin of the negative moments to the bottom of the conduction bands at Γ in the other. At their nearest, the two edges' k-points lie 0.21 Å⁻¹ apart. The least direct gap within one spin lies at Γ. Here k is in the reciprocal axes of the conventional cell.", "Where a spin is spread over several atoms, as here, the gap in r²SCAN was typically about half of HSE06's in our tests."]}, "run_times": {"relaxation_and_ground_state": ["The learned potential PET-MAD, first guess at the structure, which DFT may not use (46 atoms): 18 s on 4 vCPUs (AMD EPYC).", "r²SCAN single point, 6 runs (46 atoms): from 17 s (36 k-points, light settings) to 78 s (96 k-points, spin-polarised) on 16 vCPUs (Intel Xeon), summing to 3.7 min.", "r²SCAN relaxation, 2 runs (46 atoms, 36 k-points): 52 s (9 steps) and 63 s (spin-polarised, 13 steps) on 16 vCPUs.", "r²SCAN single point with band energies, 2 runs (46 atoms, 72 k-points, spin-polarised): 70 s (bands at 21 k-points) and 4.3 min (bands at 91 k-points) on 16 vCPUs (Intel Xeon).", "Together these used 3.0 vCPU-hours."]}}